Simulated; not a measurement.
{"formula": "LuHPo", "space_group": "P-6m2", "property": "effective masses", "method": {"name": "r²SCAN without spin–orbit coupling or phonons, as the bare bands' conductivity masses, averaged over each edge's carriers at 300 K", "program": "The DFT code and BoltzTraP2 26.3.1", "known_error": "Without spin–orbit coupling, masses in compounds of Tl, Pb, Bi, Po or At can be far off, and in our tests on two lead chalcogenides were about four times the measured ones or more."}, "notes": ["A carrier's mass is the harmonic mean over directions.", "The distance to the next band is the least at one k-point, among the states within 0.1 eV of the edge.", "Spin–orbit coupling on its heavy atoms can change the masses markedly.", "Coordinates of k are in the reciprocal axes of the conventional cell.", "The remaining notes are on the crystal's structure and ground state.", "Nearly all the compounds of Po from which the hull is built are copies of like elements' compounds, so a missing competing phase is likelier than usual.", "Without spin–orbit coupling, the gap in r²SCAN of a compound of Pb, Bi or Po can be far wider than the real one, as it is in PbTe and Bi₂Te₃.", "With spin–orbit coupling a gap in r²SCAN is usually too narrow, so it needn't be nearer the real one than the gap without."], "structure": {"cell": {"a": 3.985, "c": 4.285}, "sites": [["Lu", "1a", 0, 0, 0], ["H", "1c", "1/3", "2/3", 0], ["Po", "1f", "2/3", "1/3", 0.5]], "relaxed_in": "r²SCAN", "starting_structure": "a guess, made by putting other elements into another crystal's structure, with its cell estimated from like compounds, by learned potentials and a fit to DFT's volumes"}, "values": {"electron_mass_mₑ": 0.32, "electron_masses_by_direction_mₑ": {"in the ab plane": 0.4, "along c": 0.23}, "electron_density_of_states_mass_mₑ": 1.1, "effective_density_of_conduction_states_at_300_K_per_cm3": 2.7e+19, "conduction_bottom_at": "near k = (0.3, 0, 0)", "distance_to_the_next_conduction_band_eV": 1.4, "hole_mass_mₑ": 0.24, "hole_masses_by_direction_mₑ": {"in the ab plane": 0.18, "along c": 0.89}, "hole_density_of_states_mass_mₑ": 0.27, "effective_density_of_valence_states_at_300_K_per_cm3": 3.6e+18, "valence_top_at": "A", "distance_to_the_next_valence_band_eV": 0.15}, "ground_state": {"method": "r²SCAN", "program": "dft", "energy_above_hull_meV_per_atom": 39, "magnetic_order": "none"}, "run_times": {"this_property": ["r²SCAN single point with band energies, 6 runs (3 atoms, 6×6×6 k-mesh): from 5 s (bands at 1 k-point) to 16 s (bands at 320 k-points) on 4 vCPUs (AMD EPYC), summing to 72 s.", "BoltzTraP2, band interpolation and Boltzmann transport (3 atoms, 5 bands, 518 irreducible k-points): 11 s on 4 vCPUs (AMD EPYC).", "Together these used 5.5 vCPU-minutes."]}}